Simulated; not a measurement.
{"formula": "CaSiO3", "space_group": "Imma", "property": "electronic permittivity and Born charges", "method": {"name": "HSE06 perturbation theory, with the ions held, on the structure from r²SCAN", "program": "dft", "known_error": "In our tests of HSE06 on 19 crystals without moments, the electronic permittivity was typically 2% from the measured one, and at worst 35% too low."}, "notes": ["The indices and the reflectance, at normal incidence, hold well below the gap and above the vibrations, and the polarisability is by Clausius and Mossotti's relation. A single permittivity is a mean over directions, and the single index and the reflectance follow from the mean electronic permittivity. The principal indices are listed lowest first, and the birefringence is their spread.", "Tensors have x along a and y in the plane of a and b, and a Born tensor is that of the atom at its site's listed position, with a row for each direction of the field. An element's sites are numbered in the structure's order.", "The structure's stability wasn't tested in HSE06.", "The remaining notes are on the crystal's structure and ground state.", "The gap in r²SCAN is typically 20 to 30% too narrow, by our tests."], "caution": "The crystal's structure or ground state is in some doubt; see the notes after the results.", "values": {"electronic_permittivity": 3.45, "refractive_index": 1.86, "principal_refractive_indices": [1.855, 1.856, 1.86], "birefringence": 0.005, "reflectance_below_the_gap": 0.09, "electronic_polarisability_Å3_per_formula_unit": 4.89, "electronic_permittivity_tensor": [[3.45, 0, 0], [0, 3.44, 0], [0, 0, 3.46]], "born_charges_e": [{"site": "Ca", "mean": 2.54, "tensor": [[2.54, 0, 0], [0, 2.52, 0], [0, 0, 2.55]]}, {"site": "Si", "mean": 4.13, "tensor": [[4.13, 0, 0], [0, 4.12, 0.03], [0, -0.04, 4.15]]}, {"site": "O1", "mean": -2.22, "tensor": [[-1.8, 0, 0], [0, -3.04, 0], [0, 0, -1.82]]}, {"site": "O2", "mean": -2.23, "tensor": [[-2.43, 0, -0.62], [0, -1.8, 0], [-0.62, 0, -2.44]]}]}, "measured": ["Measured on CaSiO3 (wollastonite, P-1): refractive index 1.632 (at 589 nm, single listed value).", "Measured on CaSiO3 (wollastonite, P-1): size of the birefringence 0.014 (at 589 nm, gamma minus alpha).", "Measured on CaSiO3 (wollastonite, triclinic, P-1): size of the birefringence 0.014 (at 589 nm, natural mineral).", "Measured on CaSiO3 (wollastonite, P-1): size of the birefringence 0.0135 (single crystal, average value for the natural mineral)."], "structure": {"cell": {"a": 5.051, "b": 7.124, "c": 5.062}, "sites": [["Ca", "4e", 0, 0.25, 0.5005], ["Si", "4a", 0, 0, 0], ["O", "4e", 0, 0.25, 0.0295], ["O", "8g", 0.25, 0.515, 0.25]], "relaxed_in": "r²SCAN", "starting_structure": "a guess, made by putting other elements into a known structure and scaling its cell"}, "ground_state": {"method": "r²SCAN", "program": "dft", "energy_above_hull_meV_per_atom": 194, "magnetic_order": "none"}, "notes_on_the_results": {"notes": ["The remaining notes are on the crystal's structure and ground state.", "The crystal's relaxation began in space group Pnma with 20 atoms in the primitive cell, and ended within 0.03 Å of the higher symmetry of space group Imma.", "The crystal lies 194 meV per atom above another structure of this formula, a measured one (COD 9005777) in space group P-1."]}, "run_times": {"this_property": ["HSE06 single point (10 atoms, 3×3×3 k-mesh): 4 s on 16 vCPUs (AMD EPYC).", "HSE06 DFPT permittivity and Born charges with their ground state (10 atoms, 3×3×3 k-mesh, 4×4×4 k-mesh for the field's response in a reduced basis, 3×3×3 k-mesh for the exact exchange in that response): 7.5 min on 16 vCPUs (Intel Xeon).", "Together these used 2.0 vCPU-hours."]}}